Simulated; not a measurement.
{"formula": "Rb2NpO5", "space_group": "P4/mmm", "property": "magnetic ground state among collinear orders", "method": {"name": "r²SCAN", "program": "dft", "known_error": "On oxides and halides that come out as metals without a U in our tests, it told rightly whether a magnet has a net moment or is an antiferromagnet in 25 of 44, and gave moments to 32 of 38 that have no magnetic order."}, "notes": ["The moments are spins alone, and a site's is that within a sphere whose radius is about 0.4 of its atom's shortest bond.", "A label such as O1 counts that element's sites, in the structure's order.", "The values with spin–orbit coupling rest on a further run, with no atom moved and the spins started along c. All the others leave it out.", "Without a U, r²SCAN can turn an insulating oxide or halide with moments into a metal.", "r²SCAN can give a metal moments that are too large, or that the real one lacks, and can choose the wrong order."], "caution": "Some of these results are doubtful; see the notes after them.", "structure": {"cell": {"a": 6.29, "c": 4.331}, "sites": [["Rb", "2e", 0, 0.5, 0.5], ["Np", "1a", 0, 0, 0], ["O", "1b", 0, 0, 0.5], ["O", "4j", 0.2117, 0.2117, 0]], "relaxed_in": "r²SCAN", "starting_structure": "a calculated one from the Alexandria database"}, "values": {"magnetic_order": "antiferromagnetic", "kind_of_order_is_decided_in_this_method": false, "net_moment_μB_per_formula_unit": 0.0, "site_moments_μB": {"Np": [0.11, -0.11], "O1": [0.25, -0.25], "O2": [0.12, -0.12]}, "with_spin_orbit": {"sizes_of_spin_moments_μB": {"O": 0.0}}, "without_it_on_the_same_k_points": {"sizes_of_spin_moments_μB": {"O": {"from": 0.12, "to": 0.25}}}, "list_of_orders": [{"order": "the ground state's order (spins opposed in none of the O1–O1 pairs at 4.33 Å and all at 6.29 Å)", "energy_meV_per_magnetic_atom": -5.3}, {"order": "spins opposed in none of the O1–O1 pairs at 4.33 Å and half at 6.29 Å", "energy_meV_per_magnetic_atom": -2.0}, {"order": "parallel spins", "energy_meV_per_magnetic_atom": 0}, {"order": "spins opposed in half of the O1–O1 pairs at 4.33 Å and all at 6.29 Å", "energy_meV_per_magnetic_atom": 23}]}, "ground_state": {"method": "r²SCAN", "program": "dft", "energy_above_hull_meV_per_atom": 153}, "notes_on_the_results": {"notes": ["By their coarse meshes of k-points, the list's energies can be several meV off.", "The magnetic order is undecided, since the lowest states are too close to rank with confidence. One of them has a net moment of 1.0 μB per formula unit, and the values are for another. Spins are parallel out to 4.33 Å, and opposed in all of the O1–O1 pairs at 6.29 Å and in all at 7.64 Å. The spins form alternating (110) layers, 4.4 Å apart.", "This is the lowest state found from eight collinear starts. The list's distances and energies, per magnetic atom, are from rougher runs with fewer k-points, on the structure relaxed from parallel spins. With the full k-points, and relaxed only where that promised a gain, this state lies 2.8 meV per magnetic atom below parallel spins. Relaxing this order promised next to no gain, so its structure is the one to which the parallel start relaxed. The list leaves out the state without moments, which lies at +55. The atoms that count as magnetic here are 1/5 of the O.", "Spin–orbit coupling takes the ground state's density of states at the Fermi level from 0.40 to 0.63 per eV per atom. So large a change may come from a sharp peak, and is then unreliable.", "The moments vanish in a run with spin–orbit coupling, so the magnetic order that is given may exist only without it."]}}